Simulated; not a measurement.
{"formula": "Cu2WS4", "space_group": "I-42m", "property": "point defect", "of": {"defect": "Co on Cu's site"}, "method": {"name": "r²SCAN+rVV10 supercell at one k-point, searched from several starting structures in PBEsol, corrected for its size, and set against HSE06's band edges", "program": "VASP 6.6.1, with our DFT code for the band edges and the permittivity, and pydefect 0.10.1 for the correction", "known_error": "Twenty-nine levels of Ti to Cu, nearly all in tetrahedral semiconductors, were 0.2 eV from measured ones on average, but both in gaps of over 3.5 eV were 0.8 too high; formation energies were 0.5 eV off for Schottky and Frenkel pairs, nearly all in halides, and a like calculation of neutral oxygen vacancies was 0.8 eV off."}, "notes": ["Charges from +4 to −2 were calculated, in a supercell of 56 atoms whose images lie 10.8 Å apart. There, at one mean-value k-point, away from Γ, VASP relaxed 35 defect structures with PBEsol, and then, with r²SCAN+rVV10, the best at each charge that the defect held. A relaxation stops, often at its first step in the second functional, once it is predicted to gain under 4 meV more in the first or 8 meV in the second, and that gain is counted. One that runs out of steps may have up to 50 meV left. The size correction (after Kumagai and Oba) uses a static permittivity of 5.0 to 7.5 by axis.", "The remaining notes are on the crystal's structure and ground state.", "r²SCAN+rVV10 puts Cu's and Ag's filled d levels too high, so such a compound's gap is typically 0.6 to 1.1 eV too narrow, and can close."], "caution": "Some of these results are doubtful; see the notes after them.", "structure": {"cell": {"a": 5.393, "c": 10.119}, "sites": [["Cu", "4c", 0, 0.5, 0], ["W", "2a", 0, 0, 0], ["S", "8i", 0.239, 0.239, 0.1274]], "relaxed_in": "r²SCAN+rVV10", "starting_structure": "a measured one from the Crystallography Open Database"}, "values": {"host_band_gap_eV": 2.33, "stable_charges": [1, 0, -1], "further_charges_may_be_stable": true, "transition_levels": [{"charges": "+1/0", "above_valence_band_eV": 0.41, "below_conduction_band_eV": 1.92}, {"charges": "0/-1", "above_valence_band_eV": 2.02, "below_conduction_band_eV": 0.31}], "formation_energy_with_fermi_level_at_valence_band_top_eV": {"+1": 0.39, "0": 0.81, "-1": 2.82, "-2": 5.84}, "formation_energy_with_fermi_level_in_mid_gap_eV": 0.81, "growth_for_these_energies": {"favours_the_defect": "most", "chemical_potentials_from_elements_at_0_K_eV": {"Co": -0.97, "Cu": -0.17}, "in_equilibrium_with": ["the phases into which the crystal would decompose, in its place", "solid CuS from our own calculations", "solid Cu₃S₂ (structure by analogy)", "solid CuCo₂S₄ from the Materials Project"]}, "unpaired_electrons": {"+1": 3, "0": 2, "-1": 1}, "capture_of_a_carrier": {"charge_before": 1, "captures": "electron", "zero_phonon_line_eV": 1.91, "relaxation_energy_eV": 0.07, "mean_phonon_energy_meV": null, "huang_rhys_factor": null, "classical_barrier_to_nonradiative_capture_eV": null, "emission_peak_if_radiative_eV": 1.85, "emission_width_at_300_K_eV": 0.14}}, "ground_state": {"method": "r²SCAN+rVV10", "program": "our DFT code", "energy_above_hull_meV_per_atom": 39, "magnetic_order": "none"}, "repeats": [{"of": "the study of a defect", "report": ["Where the record gives no value, any figure that this repeat has for it isn't a value either.", "With r²SCAN+rVV10, our DFT code recomputed the charge states that are stable or nearly so, on VASP's structures, with its own PAW files and elemental energies. The conditions of growth, the permittivity and HSE06's shift of the band edges weren't recomputed. Our DFT code's orbitals weren't examined, so VASP's runs decide which states count, and which of them move with a band edge. VASP's values are in brackets. Counting from the valence-band top, it has (+1/0) at 0.41 eV (0.41 eV); (0/−1) at 2.03 eV (2.02 eV). The defect's formation energy in mid-gap is 0.87 eV (0.81 eV), and its emission peaks at 1.85 eV (1.85 eV). The band is 0.14 eV wide (0.14 eV) at 300 K. The light is that of the transition that was picked from VASP's levels, and its relaxation is 0.07 eV (0.07 eV).", "The repeat doesn't remove any doubt that the notes give."], "run_times": {"this_calculation": ["Our DFT code, r²SCAN+rVV10 single point, 5 runs (56 atoms, 1 k-point): from 20 s to 66 s (spin-polarised) on 4 vCPUs (AMD EPYC), summing to 3.8 min.", "pydefect, finite-size charge corrections, 3 runs: 2 s each on 4 vCPUs (AMD EPYC), summing to 6 s.", "Our DFT code, r²SCAN+rVV10 single point with band energies, 2 runs (7 atoms, 147 k-points): 7 s (bands at 4 k-points) and 9 s (bands at 26 k-points) on 4 vCPUs (AMD EPYC).", "Together these used 17 vCPU-minutes."]}}], "notes_on_the_results": {"notes": ["Aligned by the mean electrostatic potential, HSE06's valence-band top lies 0.50 eV below r²SCAN+rVV10's, and its conduction-band bottom 0.23 eV above r²SCAN+rVV10's, whose gap is 1.60 eV with the supercell's settings. These values leave out spin–orbit coupling, which narrows the ground state's gap by 0.02 eV. Unless it is said below, a deep level stays put while those edges move, so its depth changes by that edge's shift.", "At a charge of +1, with three unpaired electrons and 69% of the atoms' spin on one Co, it has 4 S at 2.23 Å and 2 W at 2.71 Å, where Cu had 4 S at 2.30 Å and 2 W at 2.70 Å. At a charge of 0, with two unpaired electrons and 83% of the atoms' spin on one Co, it has 4 S at 2.24 to 2.28 Å and 2 W at 2.70 Å, where Cu had 4 S at 2.30 Å and 2 W at 2.70 Å. At a charge of −1, with one unpaired electron and 73% of the atoms' spin on one Co, it has 4 S at 2.21 Å and 2 W at 2.66 Å, where Cu had 4 S at 2.30 Å and 2 W at 2.70 Å.", "These energies put the crystal 39 meV per atom above its competing phases of other formulas, so it is taken as level with them, which narrows the chemical potentials' range or fixes them.", "At a charge of +1 the defect can capture an electron from the conduction-band bottom, which frees 1.91 eV. The atoms then move, by 1.6 amu^½ Å in mass-weighted distance, and give 0.07 eV to phonons, so the emission peaks at 1.85 eV. They relax too little within the cell for the phonons' energy to be told from noise, but by a classical estimate the band is 0.14 eV wide at half its height at 300 K. As it came, that energy is 31 meV, for a Huang–Rhys factor of 2.2, which is only for information. The two states' parabolas cross 12.9 eV up, which is the classical barrier to capture without light. Any error in HSE06's gap passes into these energies. This isn't the light of a transition within Co's own d or f shells, which wasn't calculated. With so little relaxation the barrier can't be told from noise either. In our tests in GaN, this method's emission peaks were 0.15 to 0.9 eV too low.", "Where Co has a partly filled d or f shell, its levels are less sure, since r²SCAN misplaces such a shell. At a charge of −2 a state with two unpaired electrons lay lowest in PBEsol, but had some of its charge in a band. So the one that was kept, with no unpaired electrons, may be an excited state, and that charge more stable than it seems.", "With the Fermi level at the valence-band top, the formation energy is 4.57 eV at a charge of +4 and 2.30 eV at +2. By these runs those charges are never stable, and in a larger cell the defect may not keep them.", "The level (+1/0) lies inside r²SCAN's own valence band, and would leave the gap if it moved with that edge to HSE06's. Only the nearest neighbours are listed, so longer bonds may be left out."]}, "run_times": {"this_property": ["Our DFT code, r²SCAN single point, 2 runs (7 atoms): 7 s (75 k-points) and 10 s (245 k-points) on 4 vCPUs (AMD EPYC).", "Our DFT code, r²SCAN single point with band energies, 3 runs (7 atoms, 75 k-points): from 9 s (bands at 12 k-points) to 14 s (bands at 63 k-points) on 4 vCPUs (AMD EPYC), summing to 34 s.", "Our DFT code, HSE06 single point with band energies (7 atoms, 75 k-points, bands at 5 k-points): 45 s on 16 vCPUs (AMD EPYC).", "Our DFT code, r²SCAN single point with band energies (7 atoms, 147 k-points, bands at 4 k-points): 9 s on 4 vCPUs (AMD EPYC).", "Our DFT code, r²SCAN DFPT Γ-point phonons, permittivity and Born charges with their ground state (7 atoms, 5×5×5 k-mesh, further k-points of its own for the field's response): 22 s on 16 vCPUs (AMD EPYC).", "pydefect, finite-size charge corrections, 37 runs: 2 to 4 s each on 4 vCPUs (AMD EPYC), summing to 92 s.", "Its runs, timed or not, include those on the perfect crystal, and any on an element, but not those behind its hull of competing phases."]}}